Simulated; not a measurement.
{"formula": "CeCoOs", "space_group": "Imma", "property": "Mössbauer parameters", "of": {"nucleus": "189Os"}, "method": {"name": "r²SCAN", "program": "dft", "known_error": "These runs use the DFT code's usual PAW data, as the ground state did."}, "notes": ["The parameters are for atoms at rest. Velocities are for the γ ray of 36.2 keV. The coupling is eQVzz, for the ground level's tabulated quadrupole moment Q of +860 mb (Stone, IAEA, INDC(NDS)-0833, 2021).", "The hyperfine field rests on the calculated magnetic order, leaves out its orbital and dipolar parts, which can be as large, and isn't given as a value. It has hardly been tested at this nucleus, and may be several times off.", "The isomer shift is against a source of ¹⁸⁹Ir, from the density at the nucleus by a straight line that is fitted to the measured shifts of 5 sites. So few sites, none of them in an alloy, make the known error itself unsure, and three of them are complex ions, which we calculated in salts of our own choice. We haven't compared this nucleus's calculated couplings with measured ones.", "Spin–orbit coupling is left out, which can move the gradients at and beside Ce and Os. In our tests it moved some heavy elements' by next to nothing, and Bi's in Bi₂Se₃ by over half.", "The gradients are those of the magnetic state, whose order, uneven filling of the orbitals or slight distortion can give a site a gradient or an asymmetry that the structure's symmetry forbids.", "The remaining notes are on the crystal's structure and ground state.", "r²SCAN leaves the 4f electron of trivalent Ce at the Fermi level, which can make an insulator a metal. A partly filled 4f shell has several states in r²SCAN, and a calculation can end in one that is up to 0.1 eV per atom above the lowest. r²SCAN puts the magnetic metals Cr, Fe and Co too low in energy beside many of their compounds, so one that has been made can seem unstable, most of all where that element is among its competing phases.", "r²SCAN can give a metal moments that are too large, or that the real one lacks, and can choose the wrong order."], "structure": {"cell": {"a": 5.167, "b": 5.158, "c": 7.611}, "sites": [["Ce", "4e", 0, 0.25, 0.621], ["Co", "4a", 0, 0, 0], ["Os", "4c", 0.25, 0.25, 0.25]], "relaxed_in": "r²SCAN", "starting_structure": "a calculated one from the Alexandria database"}, "values": {"sites": {"Os": {"isomer_shift_mm_per_s": -1.76, "quadrupole_coupling_mm_per_s": -17.05, "Vzz_1e21_V_per_m2": -23.9, "asymmetry": 0.4, "Vzz_axis": "at 30° to its shortest bond (to Os)", "contact_hyperfine_field_T": null}}}, "ground_state": {"method": "r²SCAN", "program": "dft", "energy_above_hull_meV_per_atom": 18, "magnetic_order": "ferrimagnetic"}, "notes_on_the_results": {"notes": ["At Os the calculation gives a contact hyperfine field of −4.3 T, counted as positive along the crystal's net spin moment.", "By Löwdin's projections in the DFT code, Os's d orbitals hold 7.00 electrons, and dxy + dx²−y² − (dxz + dyz)/2 − dz² is +0.21, with z along the axis of Vzz. These counts move charge from anions to cations, so they compare only between sites with like neighbours, and to about 0.03 electron. A positive imbalance makes Vzz more positive, but uneven p orbitals, which aren't counted, often outweigh it."]}, "run_times": {"this_property": ["r²SCAN single point with electric field gradients (6 atoms, 16×16×16 k-mesh, spin-polarised): 71 s on 16 vCPUs (Intel Xeon).", "r²SCAN single point with electric field gradients on a coarser k-mesh as a check (6 atoms, 1,944 k-points, spin-polarised): 2.4 min on 4 vCPUs (Intel Xeon).", "r²SCAN single point (6 atoms, 10×10×10 k-mesh, spin-polarised): 60 s on 16 vCPUs (Intel Xeon).", "Together these used 44 vCPU-minutes."]}}